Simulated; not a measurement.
{"formula": "YScOSe2", "space_group": "P4/nmm", "property": "spin–orbit splittings at the band edges", "method": {"name": "r²SCAN with spin–orbit coupling", "program": "dft", "known_error": "In our tests on 11 semiconductors with no atom heavier than tellurium, r²SCAN's split-off energies were typically 5% under the measured ones (in Carrier and Wei, arXiv:cond-mat/0403409), while its gaps are usually too narrow, and its spin splittings have had only one test against measurement (Sakano et al., arXiv:1205.3005)."}, "notes": ["The bands, and so the gap, were made self-consistent with spin–orbit coupling, with no atom moved.", "The crystal has an inversion, which with time reversal keeps every level twofold, so no band's spins are split."], "caution": "The crystal's structure or ground state is in some doubt; see the notes after the results.", "values": {"r²SCAN_gap_without_the_coupling_eV": 0.11, "r²SCAN_gap_with_the_coupling_eV": 0.07, "valence_top_at": "Γ", "conduction_bottom_at": "Γ", "valence_spin_splitting_meV": 0, "valence_spin_splitting_coefficient_α_eV_Å": 0, "conduction_spin_splitting_meV": 0, "conduction_spin_splitting_coefficient_α_eV_Å": 0}, "structure": {"origin_choice": 2, "cell": {"a": 3.865, "c": 13.837}, "sites": [["Y", "2c", 0.25, 0.25, 0.0808], ["Sc", "2c", 0.25, 0.25, 0.6204], ["O", "2a", 0.75, 0.25, 0], ["Se", "2c", 0.25, 0.25, 0.4105], ["Se", "2c", 0.25, 0.25, 0.7984]], "relaxed_in": "r²SCAN", "starting_structure": "a calculated one from the Alexandria database"}, "ground_state": {"method": "r²SCAN", "program": "dft", "energy_above_hull_meV_per_atom": 88, "magnetic_order": "none"}, "notes_on_the_results": {"notes": ["Without the coupling, neither edge is a threefold level that lies clear of the other bands, so no split-off energy is given.", "The remaining notes are on the crystal's structure and ground state.", "In r²SCAN, a gap as narrow as this crystal's is often half the real one, or less."]}, "run_times": {"this_property": ["r²SCAN+SOC single point with band energies (10 atoms, 72 k-points, with a search for the band edges over many further k-points): 10 s on 16 vCPUs (AMD EPYC)."]}}